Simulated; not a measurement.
{"formula": "LiAu6In", "space_group": "P-6m2", "property": "Mössbauer parameters", "of": {"nucleus": "197Au"}, "method": {"name": "r²SCAN", "program": "dft", "known_error": "Those of linear gold(I) were 11 to 38% too small, and those of square-planar gold(III) up to 1.9 mm/s off, most of all where the measured one is near zero."}, "notes": ["Spin–orbit coupling is left out, which can move the gradients at and beside Au and In. In our tests it moved some heavy elements' by next to nothing, and Bi's in Bi₂Se₃ by over half."], "values": {"sites": {"Au1": {"isomer_shift_mm_per_s": null, "quadrupole_splitting_mm_per_s": 1.02, "Vzz_1e21_V_per_m2": 9.17, "asymmetry": 0.54, "Vzz_axis": "at right angles to c (towards a neighbouring Li)"}, "Au2": {"isomer_shift_mm_per_s": null, "quadrupole_splitting_mm_per_s": -0.79, "Vzz_1e21_V_per_m2": -7.4, "asymmetry": 0.06, "Vzz_axis": "at right angles to c"}}}, "structure": {"cell": {"a": 5.805, "c": 4.787}, "sites": [["Li", "1a", 0, 0, 0], ["Au", "3j", 0.5008, 0.4992, 0], ["Au", "3k", 0.8361, 0.1639, 0.5], ["In", "1d", "1/3", "2/3", 0.5]], "relaxed_in": "r²SCAN", "starting_structure": "a calculated one from the Alexandria database"}, "ground_state": {"method": "r²SCAN", "program": "dft", "energy_above_hull_meV_per_atom": 5, "magnetic_order": "none"}, "notes_on_the_results": {"notes": ["The parameters are for atoms at rest. Velocities are for the γ ray of 77.3 keV. The splitting has the sign of eQVzz, for the ground level's tabulated quadrupole moment Q of +547 mb (Stone, IAEA, INDC(NDS)-0833, 2021). A site's number counts its element's sites in the structure's order.", "At Au1 the isomer shift comes out as +0.66 mm/s.", "At Au2 the isomer shift comes out as +0.59 mm/s.", "By Löwdin's projections in the DFT code, Au1's d orbitals hold 9.76 electrons, and dxy + dx²−y² − (dxz + dyz)/2 − dz² is −0.04, with z along the axis of Vzz; Au2's d orbitals hold 9.75 electrons, and dxy + dx²−y² − (dxz + dyz)/2 − dz² is −0.01, with z along the axis of Vzz. These counts move charge from anions to cations, so they compare only between sites with like neighbours, and to about 0.03 electron. A positive imbalance makes Vzz more positive, but uneven p orbitals, which aren't counted, often outweigh it.", "The isomer shift is against a source in Pt, from the density at the nucleus by a straight line that is fitted to the measured shifts of 12 sites. It misses those by nearly a fifth of their range, so the shift isn't given as a value."]}, "run_times": {"this_property": ["r²SCAN single point with electric field gradients (8 atoms, 3,332 k-points): 55 s on 4 vCPUs (Intel Xeon).", "r²SCAN single point with electric field gradients on a coarser k-mesh as a check (8 atoms, 1,573 k-points): 1.9 min on 4 vCPUs (Intel Xeon).", "r²SCAN single point (8 atoms, 810 k-points): 27 s on 4 vCPUs (Intel Xeon).", "Together these used 13 vCPU-minutes."]}}